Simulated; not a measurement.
{"material": "amorphous Y₀.₆Si₀.₄O₁.₇ on 4H-SiC", "family": "amorphous insulators on GaN and silicon carbide", "design": {"channel": "4H-SiC", "host": "Y", "guest": "Si", "share": 0.4, "nitrogen": 0}, "what": "one periodic stack of amorphous Y₀.₆Si₀.₄O₁.₇ and 4H-SiC(0001), with two interfaces", "formula": "Y22C120H24O75Si135", "method": "Quenched from the melt with the learned potential PET-MAD, and partly relaxed in r²SCAN with the channel's inner planes held. The barriers use this stack's line-up, HSE06 edges for the channel, and dielectric-dependent PBE0 edges for the vibrating glass. The channel is two mirrored halves, whose backs are capped with hydrogen and face each other across a gap.", "check_against_measurements": {"summary": "Barriers for holes were compared with 18 photoemission values from three groups, mostly of simple oxides on GaN. A change of insulator within one group's values was 0.63 eV off, against 1.03 eV for predicting no change, but among the metal oxides alone it was hardly better than predicting no change. Barriers for electrons failed the same check (1.6 eV off, no better than no change), and oxynitrides, the interface's own dipole and the other properties are unchecked.", "properties": {"barrier for holes": {"bar": "missed, with an error in a change of 0.63 eV, where 0.5 was allowed and predicting no change gives 1.03", "least_change_taken_as_resolved": "0.65 eV"}}, "failed": {"barrier for electrons": "an error in a change of 1.63 eV, against a bar of 0.50 and 1.60 for predicting no change"}}, "known_limit": "Against 12 measured cases on GaN and SiC, ten of this method's conduction edges were within about 0.8 eV, as often high as low. MgO's was about 3 eV too low, and that of an oxide of Al and Ti 1.5 eV too high. So a change in the barrier for electrons between insulators was no better than predicting none.", "caveats": ["By our own rule, a cell is partly crystallised if its cations' strongest Bragg peak is over half a perfect crystal's. Glassy ones have 0.15 to 0.4 of it, and some lie between.", "The hybrid's gaps of these glasses can miss those of real films by about 2 eV either way. Silica's is 9.9 eV against a measured 8.9 (Afanas'ev and Stesmans, 2000), and MgO's barriers on GaN are 2.3 eV for holes and 0.1 for electrons, against a measured 1.2 and 2.8 (Supardan and colleagues, 2019)."], "quench_ps": 14.1, "partly_crystallised": false, "strongest_bragg_peak_of_the_cations": 0.199, "barriers_ev": {"electrons": 2.216, "holes": 1.554}, "r2scan_gap_at_one_k_point_ev": 2.317, "largest_force_left_ev_angstrom": 0.142, "structure_from_learned_potential": {"lattice_angstrom": [[9.228, 5.328, 0.0], [-9.228, 5.328, 0.0], [0.0, 0.0, 45.236]], "sites_fractional": [["Si", 0.9941, 0.4951, 0.6046], ["Si", 0.1613, 0.8267, 0.6088], ["Si", 0.0006, 0.0005, 0.6081], ["Si", 0.1654, 0.333, 0.6034], ["Si", 0.3287, 0.6665, 0.6058], ["Si", 0.3323, 0.1661, 0.6032], ["Si", 0.4969, 0.4988, 0.6053], ["Si", 0.6672, 0.8344, 0.6063], ["Si", 0.5022, 0.0023, 0.6063], ["Si", 0.6722, 0.3355, 0.6062], ["Si", 0.8275, 0.6639, 0.608], ["Si", 0.8341, 0.1703, 0.6059], ["C", 0.162, 0.6643, 0.5924], ["C", 0.3303, 0.9962, 0.5934], ["C", 0.1646, 0.1649, 0.5911], ["C", 0.333, 0.5012, 0.5915], ["C", 0.4986, 0.8334, 0.5926], ["C", 0.5026, 0.3344, 0.5924], ["C", 0.6628, 0.6654, 0.5925], ["C", 0.8347, 0.0021, 0.5932], ["C", 0.6671, 0.1679, 0.5918], ["C", 0.8323, 0.5013, 0.5915], ["C", 0.9977, 0.8321, 0.5941], ["C", 0.9996, 0.3326, 0.591], ["Si", 0.1655, 0.6666, 0.5504], ["Si", 0.3322, 0.9985, 0.5506], ["Si", 0.1654, 0.1655, 0.5497], ["Si", 0.3338, 0.5007, 0.5497], ["Si", 0.4999, 0.8335, 0.5505], ["Si", 0.5012, 0.3341, 0.55], ["Si", 0.6658, 0.6663, 0.5504], ["Si", 0.8338, 0.0004, 0.5507], ["Si", 0.6668, 0.1668, 0.5501], ["Si", 0.8332, 0.5006, 0.5501], ["Si", 0.9996, 0.833, 0.5513], ["Si", 0.9997, 0.333, 0.5495], ["C", 0.1667, 0.5, 0.5364], ["C", 0.3333, 0.8333, 0.5364], ["C", 0.1667, 1.0, 0.5364], ["C", 0.3333, 0.3333, 0.5364], ["C", 0.5, 0.6667, 0.5364], ["C", 0.5, 0.1667, 0.5364], ["C", 0.6667, 0.5, 0.5364], ["C", 0.8333, 0.8333, 0.5364], ["C", 0.6667, 1.0, 0.5364], ["C", 0.8333, 0.3333, 0.5364], ["C", 0.0, 0.6667, 0.5364], ["C", 0.0, 0.1667, 0.5364], ["Si", 0.1667, 0.5, 0.4945], ["Si", 0.3333, 0.8333, 0.4945], ["Si", 0.1667, 1.0, 0.4945], ["Si", 0.3333, 0.3333, 0.4945], ["Si", 0.5, 0.6667, 0.4945], ["Si", 0.5, 0.1667, 0.4945], ["Si", 0.6667, 0.5, 0.4945], ["Si", 0.8333, 0.8333, 0.4945], ["Si", 0.6667, 1.0, 0.4945], ["Si", 0.8333, 0.3333, 0.4945], ["Si", 0.0, 0.6667, 0.4945], ["Si", 0.0, 0.1667, 0.4945], ["C", 0.1667, 0.6667, 0.4805], ["C", 0.3333, 0.0, 0.4805], ["C", 0.1667, 0.1667, 0.4805], ["C", 0.3333, 0.5, 0.4805], ["C", 0.5, 0.8333, 0.4805], ["C", 0.5, 0.3333, 0.4805], ["C", 0.6667, 0.6667, 0.4805], ["C", 0.8333, 0.0, 0.4805], ["C", 0.6667, 0.1667, 0.4805], ["C", 0.8333, 0.5, 0.4805], ["C", 0.0, 0.8333, 0.4805], ["C", 0.0, 0.3333, 0.4805], ["Si", 0.1667, 0.6667, 0.4388], ["Si", 0.3333, 0.0, 0.4388], ["Si", 0.1667, 0.1667, 0.4388], ["Si", 0.3333, 0.5, 0.4388], ["Si", 0.5, 0.8333, 0.4388], ["Si", 0.5, 0.3333, 0.4388], ["Si", 0.6667, 0.6667, 0.4388], ["Si", 0.8333, 0.0, 0.4388], ["Si", 0.6667, 0.1667, 0.4388], ["Si", 0.8333, 0.5, 0.4388], ["Si", 0.0, 0.8333, 0.4388], ["Si", 0.0, 0.3333, 0.4388], ["C", 1.0, 0.5, 0.425], ["C", 0.1667, 0.8333, 0.425], ["C", 0.0, 0.0, 0.425], ["C", 0.1667, 0.3333, 0.425], ["C", 0.3333, 0.6667, 0.425], ["C", 0.3333, 0.1667, 0.425], ["C", 0.5, 0.5, 0.425], ["C", 0.6667, 0.8333, 0.425], ["C", 0.5, 1.0, 0.425], ["C", 0.6667, 0.3333, 0.425], ["C", 0.8333, 0.6667, 0.425], ["C", 0.8333, 0.1667, 0.425], ["Si", 1.0, 0.5, 0.3832], ["Si", 0.1667, 0.8333, 0.3832], ["Si", 0.0, 0.0, 0.3832], ["Si", 0.1667, 0.3333, 0.3832], ["Si", 0.3333, 0.6667, 0.3832], ["Si", 0.3333, 0.1667, 0.3832], ["Si", 0.5, 0.5, 0.3832], ["Si", 0.6667, 0.8333, 0.3832], ["Si", 0.5, 1.0, 0.3832], ["Si", 0.6667, 0.3333, 0.3832], ["Si", 0.8333, 0.6667, 0.3832], ["Si", 0.8333, 0.1667, 0.3832], ["C", 0.1667, 0.6667, 0.3692], ["C", 0.3333, 0.0, 0.3692], ["C", 0.1667, 0.1667, 0.3692], ["C", 0.3333, 0.5, 0.3692], ["C", 0.5, 0.8333, 0.3692], ["C", 0.5, 0.3333, 0.3692], ["C", 0.6667, 0.6667, 0.3692], ["C", 0.8333, 0.0, 0.3692], ["C", 0.6667, 0.1667, 0.3692], ["C", 0.8333, 0.5, 0.3692], ["C", 0.0, 0.8333, 0.3692], ["C", 0.0, 0.3333, 0.3692], ["H", 0.1667, 0.6667, 0.3456], ["H", 0.3333, 0.0, 0.3456], ["H", 0.1667, 0.1667, 0.3456], ["H", 0.3333, 0.5, 0.3456], ["H", 0.5, 0.8333, 0.3456], ["H", 0.5, 0.3333, 0.3456], ["H", 0.6667, 0.6667, 0.3456], ["H", 0.8333, 0.0, 0.3456], ["H", 0.6667, 0.1667, 0.3456], ["H", 0.8333, 0.5, 0.3456], ["H", 0.0, 0.8333, 0.3456], ["H", 0.0, 0.3333, 0.3456], ["Si", 0.9967, 0.4995, 0.0021], ["Si", 0.1708, 0.8318, 0.9996], ["Si", 0.0007, 0.0023, 0.0009], ["Si", 0.1647, 0.3422, 0.9987], ["Si", 0.3409, 0.6745, 0.0015], ["Si", 0.3324, 0.1679, 0.9969], ["Si", 0.4952, 0.4994, 0.9953], ["Si", 0.6729, 0.8478, 0.9973], ["Si", 0.5007, 0.0059, 0.0004], ["Si", 0.6628, 0.3329, 0.9984], ["Si", 0.8332, 0.6692, 0.0069], ["Si", 0.8322, 0.1685, 0.0017], ["C", 0.1676, 0.6663, 0.0142], ["C", 0.3302, 0.0014, 0.0136], ["C", 0.1679, 0.1738, 0.0121], ["C", 0.3346, 0.5033, 0.0129], ["C", 0.506, 0.8398, 0.0141], ["C", 0.4978, 0.3361, 0.012], ["C", 0.6652, 0.6714, 0.01], ["C", 0.835, 0.0026, 0.0147], ["C", 0.6673, 0.1713, 0.0147], ["C", 0.8305, 0.501, 0.014], ["C", 0.0036, 0.8336, 0.0139], ["C", 0.9994, 0.3355, 0.0147], ["Si", 0.1675, 0.6669, 0.056], ["Si", 0.3328, 0.0007, 0.0553], ["Si", 0.1676, 0.169, 0.0548], ["Si", 0.3334, 0.4995, 0.0551], ["Si", 0.5019, 0.8351, 0.0556], ["Si", 0.4987, 0.3332, 0.0544], ["Si", 0.6653, 0.6673, 0.0552], ["Si", 0.8329, 0.0004, 0.0559], ["Si", 0.6662, 0.1673, 0.0558], ["Si", 0.8324, 0.4993, 0.0565], ["Si", 0.0016, 0.8337, 0.0564], ["Si", 0.0004, 0.3333, 0.0562], ["C", 0.1667, 0.5, 0.0695], ["C", 0.3333, 0.8333, 0.0695], ["C", 0.1667, 1.0, 0.0695], ["C", 0.3333, 0.3333, 0.0695], ["C", 0.5, 0.6667, 0.0695], ["C", 0.5, 0.1667, 0.0695], ["C", 0.6667, 0.5, 0.0695], ["C", 0.8333, 0.8333, 0.0695], ["C", 0.6667, 1.0, 0.0695], ["C", 0.8333, 0.3333, 0.0695], ["C", 0.0, 0.6667, 0.0695], ["C", 0.0, 0.1667, 0.0695], ["Si", 0.1667, 0.5, 0.1113], ["Si", 0.3333, 0.8333, 0.1113], ["Si", 0.1667, 1.0, 0.1113], ["Si", 0.3333, 0.3333, 0.1113], ["Si", 0.5, 0.6667, 0.1113], ["Si", 0.5, 0.1667, 0.1113], ["Si", 0.6667, 0.5, 0.1113], ["Si", 0.8333, 0.8333, 0.1113], ["Si", 0.6667, 1.0, 0.1113], ["Si", 0.8333, 0.3333, 0.1113], ["Si", 0.0, 0.6667, 0.1113], ["Si", 0.0, 0.1667, 0.1113], ["C", 0.1667, 0.6667, 0.1253], ["C", 0.3333, 0.0, 0.1253], ["C", 0.1667, 0.1667, 0.1253], ["C", 0.3333, 0.5, 0.1253], ["C", 0.5, 0.8333, 0.1253], ["C", 0.5, 0.3333, 0.1253], ["C", 0.6667, 0.6667, 0.1253], ["C", 0.8333, 0.0, 0.1253], ["C", 0.6667, 0.1667, 0.1253], ["C", 0.8333, 0.5, 0.1253], ["C", 0.0, 0.8333, 0.1253], ["C", 0.0, 0.3333, 0.1253], ["Si", 0.1667, 0.6667, 0.167], ["Si", 0.3333, 0.0, 0.167], ["Si", 0.1667, 0.1667, 0.167], ["Si", 0.3333, 0.5, 0.167], ["Si", 0.5, 0.8333, 0.167], ["Si", 0.5, 0.3333, 0.167], ["Si", 0.6667, 0.6667, 0.167], ["Si", 0.8333, 0.0, 0.167], ["Si", 0.6667, 0.1667, 0.167], ["Si", 0.8333, 0.5, 0.167], ["Si", 0.0, 0.8333, 0.167], ["Si", 0.0, 0.3333, 0.167], ["C", 1.0, 0.5, 0.1808], ["C", 0.1667, 0.8333, 0.1808], ["C", 0.0, 0.0, 0.1808], ["C", 0.1667, 0.3333, 0.1808], ["C", 0.3333, 0.6667, 0.1808], ["C", 0.3333, 0.1667, 0.1808], ["C", 0.5, 0.5, 0.1808], ["C", 0.6667, 0.8333, 0.1808], ["C", 0.5, 1.0, 0.1808], ["C", 0.6667, 0.3333, 0.1808], ["C", 0.8333, 0.6667, 0.1808], ["C", 0.8333, 0.1667, 0.1808], ["Si", 1.0, 0.5, 0.2226], ["Si", 0.1667, 0.8333, 0.2226], ["Si", 0.0, 0.0, 0.2226], ["Si", 0.1667, 0.3333, 0.2226], ["Si", 0.3333, 0.6667, 0.2226], ["Si", 0.3333, 0.1667, 0.2226], ["Si", 0.5, 0.5, 0.2226], ["Si", 0.6667, 0.8333, 0.2226], ["Si", 0.5, 1.0, 0.2226], ["Si", 0.6667, 0.3333, 0.2226], ["Si", 0.8333, 0.6667, 0.2226], ["Si", 0.8333, 0.1667, 0.2226], ["C", 0.1667, 0.6667, 0.2366], ["C", 0.3333, 0.0, 0.2366], ["C", 0.1667, 0.1667, 0.2366], ["C", 0.3333, 0.5, 0.2366], ["C", 0.5, 0.8333, 0.2366], ["C", 0.5, 0.3333, 0.2366], ["C", 0.6667, 0.6667, 0.2366], ["C", 0.8333, 0.0, 0.2366], ["C", 0.6667, 0.1667, 0.2366], ["C", 0.8333, 0.5, 0.2366], ["C", 0.0, 0.8333, 0.2366], ["C", 0.0, 0.3333, 0.2366], ["H", 0.1667, 0.6667, 0.2602], ["H", 0.3333, 0.0, 0.2602], ["H", 0.1667, 0.1667, 0.2602], ["H", 0.3333, 0.5, 0.2602], ["H", 0.5, 0.8333, 0.2602], ["H", 0.5, 0.3333, 0.2602], ["H", 0.6667, 0.6667, 0.2602], ["H", 0.8333, 0.0, 0.2602], ["H", 0.6667, 0.1667, 0.2602], ["H", 0.8333, 0.5, 0.2602], ["H", 0.0, 0.8333, 0.2602], ["H", 0.0, 0.3333, 0.2602], ["O", 0.2977, 0.5897, 0.6993], ["Y", 0.5737, 0.8175, 0.8572], ["O", 0.3841, 0.6252, 0.8792], ["O", 0.7811, 0.6652, 0.7486], ["O", 0.005, 0.8651, 0.9031], ["Y", 0.9046, 0.0072, 0.8243], ["O", 0.1589, 0.8149, 0.6455], ["O", 0.1759, 0.8098, 0.9628], ["O", 0.4679, 0.4709, 0.6442], ["Y", 0.7605, 0.4424, 0.7465], ["O", 0.1858, 0.7904, 0.8736], ["O", 0.8391, 0.2869, 0.7399], ["Y", 0.1283, 0.5956, 0.6762], ["O", 0.5926, 0.9343, 0.6901], ["Si", 0.3362, 0.9263, 0.8878], ["O", 0.9781, 0.3372, 0.915], ["O", 0.9466, 0.1221, 0.7814], ["Si", 0.124, 0.8358, 0.8435], ["Si", 0.9846, 0.2045, 0.8979], ["O", 0.7901, 0.8682, 0.872], ["O", 0.859, 0.4827, 0.6885], ["O", 0.3876, 0.5083, 0.7699], ["Y", 0.6699, 0.4929, 0.6773], ["O", 0.9842, 0.3464, 0.6873], ["Si", 0.3117, 0.3185, 0.6544], ["O", 0.9479, 0.4783, 0.8418], ["O", 0.8434, 0.8515, 0.705], ["Y", 0.3708, 0.4924, 0.9173], ["O", 0.6701, 0.8403, 0.7495], ["O", 0.4059, 0.7515, 0.8214], ["O", 0.67, 0.0602, 0.9179], ["O", 0.1646, 0.7594, 0.8181], ["Y", 0.1905, 0.3121, 0.7907], ["O", 0.8193, 0.2899, 0.8021], ["Y", 0.7467, 0.2378, 0.8497], ["O", 0.4791, 0.5046, 0.9599], ["O", 0.1536, 0.3709, 0.9614], ["Y", 0.0183, 0.0019, 0.749], ["O", 0.6736, 0.0156, 0.8212], ["O", 0.6912, 0.8822, 0.9611], ["O", 0.3149, 0.6606, 0.6417], ["Y", 0.7372, 0.1012, 0.772], ["O", 0.8399, 0.1908, 0.6421], ["Si", 0.8719, 0.7825, 0.8815], ["O", 0.6335, 0.43, 0.7866], ["Y", 0.3434, 0.4304, 0.7265], ["O", 0.122, 0.3723, 0.7397], ["Y", 0.4163, 0.9719, 0.8149], ["Y", 0.2914, 0.2146, 0.8588], ["Si", 0.0602, 0.4349, 0.9431], ["O", 0.6796, 0.749, 0.8176], ["O", 0.5283, 0.2098, 0.8282], ["O", 0.9765, 0.8925, 0.7921], ["Y", 0.1905, 0.9984, 0.675], ["O", 0.9794, 0.4848, 0.9661], ["O", 0.9513, 0.7793, 0.8486], ["Si", 0.8391, 0.3369, 0.6657], ["O", 0.3267, 0.1591, 0.9609], ["O", 0.9138, 0.0672, 0.9213], ["Y", 0.8364, 0.0149, 0.6752], ["O", 0.1748, 0.5881, 0.9266], ["O", 0.5573, 0.3533, 0.7208], ["O", 0.0102, 0.0113, 0.6447], ["O", 0.9965, 0.9794, 0.9664], ["O", 0.1653, 0.9613, 0.7202], ["Si", 0.2656, 0.7475, 0.9438], ["Si", 0.7185, 0.747, 0.7281], ["O", 0.3533, 0.6965, 0.9655], ["O", 0.8367, 0.1661, 0.9658], ["O", 0.4696, 0.9643, 0.8657], ["O", 0.3289, 0.1847, 0.6398], ["O", 0.4786, 0.4072, 0.8892], ["O", 0.1168, 0.1874, 0.833], ["O", 0.2359, 0.0051, 0.8395], ["Si", 0.5503, 0.3652, 0.817], ["O", 0.4938, 0.0432, 0.7693], ["Si", 0.5537, 0.0535, 0.6772], ["O", 0.6727, 0.3259, 0.8888], ["Si", 0.6452, 0.4562, 0.8792], ["O", 0.1606, 0.2488, 0.8991], ["O", 0.6727, 0.8372, 0.6421], ["Y", 0.4902, 0.7158, 0.6743], ["O", 0.9762, 0.4692, 0.6407], ["Y", 0.8291, 0.6728, 0.8018], ["O", 0.4987, 0.0119, 0.9656], ["O", 0.358, 0.8578, 0.9181], ["Si", 0.9729, 0.2865, 0.7223], ["Si", 0.7666, 0.0343, 0.941], ["O", 0.5116, 0.0129, 0.6422], ["O", 0.8009, 0.6467, 0.6429], ["Y", 0.2061, 0.6034, 0.8462], ["Y", 0.3923, 0.1278, 0.7371], ["O", 0.9027, 0.177, 0.8672], ["O", 0.9304, 0.1183, 0.7176], ["O", 0.585, 0.625, 0.7064], ["O", 0.4133, 0.0485, 0.6914], ["O", 0.1207, 0.4676, 0.8053], ["O", 0.2866, 0.2695, 0.6878], ["O", 0.6657, 0.3351, 0.9632], ["O", 0.9339, 0.5518, 0.7827], ["O", 0.7582, 0.6169, 0.8918], ["Y", 0.5185, 0.7129, 0.7861], ["Y", 0.5484, 0.171, 0.931], ["O", 0.6644, 0.4784, 0.8427], ["O", 0.6932, 0.3425, 0.6425], ["O", 0.7027, 0.2018, 0.6846], ["O", 0.3295, 0.069, 0.8988], ["Y", 0.1319, 0.0481, 0.9296], ["Si", 0.9599, 0.4519, 0.8061], ["O", 0.1817, 0.3338, 0.6399], ["O", 0.2465, 0.1984, 0.7554], ["O", 0.397, 0.359, 0.8208]]}, "structure_after_r2scan": {"lattice_angstrom": [[9.228, 5.328, 0.0], [-9.228, 5.328, 0.0], [0.0, 0.0, 45.236]], "sites_fractional": [["Si", 0.9942, 0.4933, 0.605], ["Si", 0.1619, 0.826, 0.6086], ["Si", 0.0005, 0.9989, 0.6079], ["Si", 0.1653, 0.3314, 0.6035], ["Si", 0.3289, 0.6647, 0.6058], ["Si", 0.3321, 0.1645, 0.6031], ["Si", 0.4965, 0.4967, 0.6051], ["Si", 0.667, 0.8325, 0.6062], ["Si", 0.5021, 0.0005, 0.6061], ["Si", 0.6718, 0.3332, 0.6062], ["Si", 0.8274, 0.6618, 0.6081], ["Si", 0.8338, 0.1684, 0.6057], ["C", 0.1621, 0.6626, 0.5926], ["C", 0.3311, 0.9957, 0.5932], ["C", 0.1648, 0.1638, 0.591], ["C", 0.3327, 0.4996, 0.5915], ["C", 0.4985, 0.832, 0.5926], ["C", 0.5023, 0.3326, 0.5924], ["C", 0.6629, 0.6637, 0.5925], ["C", 0.8344, 0.0005, 0.593], ["C", 0.6668, 0.166, 0.5917], ["C", 0.8326, 0.4996, 0.5916], ["C", 0.9974, 0.8305, 0.594], ["C", 0.9998, 0.3313, 0.5911], ["Si", 0.1653, 0.6661, 0.5506], ["Si", 0.3323, 0.9984, 0.5506], ["Si", 0.1653, 0.1653, 0.5497], ["Si", 0.3338, 0.5005, 0.5499], ["Si", 0.4998, 0.8331, 0.5506], ["Si", 0.5014, 0.3338, 0.5501], ["Si", 0.6657, 0.6658, 0.5505], ["Si", 0.8338, 0.0002, 0.5508], ["Si", 0.6668, 0.1666, 0.5502], ["Si", 0.8333, 0.5003, 0.5503], ["Si", 0.9994, 0.8325, 0.5514], ["Si", 0.9998, 0.3328, 0.5497], ["C", 0.1667, 0.5, 0.5364], ["C", 0.3333, 0.8333, 0.5364], ["C", 0.1667, 1.0, 0.5364], ["C", 0.3333, 0.3333, 0.5364], ["C", 0.5, 0.6667, 0.5364], ["C", 0.5, 0.1667, 0.5364], ["C", 0.6667, 0.5, 0.5364], ["C", 0.8333, 0.8333, 0.5364], ["C", 0.6667, 1.0, 0.5364], ["C", 0.8333, 0.3333, 0.5364], ["C", 0.0, 0.6667, 0.5364], ["C", 0.0, 0.1667, 0.5364], ["Si", 0.1667, 0.5, 0.4945], ["Si", 0.3333, 0.8333, 0.4945], ["Si", 0.1667, 1.0, 0.4945], ["Si", 0.3333, 0.3333, 0.4945], ["Si", 0.5, 0.6667, 0.4945], ["Si", 0.5, 0.1667, 0.4945], ["Si", 0.6667, 0.5, 0.4945], ["Si", 0.8333, 0.8333, 0.4945], ["Si", 0.6667, 1.0, 0.4945], ["Si", 0.8333, 0.3333, 0.4945], ["Si", 0.0, 0.6667, 0.4945], ["Si", 0.0, 0.1667, 0.4945], ["C", 0.1667, 0.6667, 0.4805], ["C", 0.3333, 0.0, 0.4805], ["C", 0.1667, 0.1667, 0.4805], ["C", 0.3333, 0.5, 0.4805], ["C", 0.5, 0.8333, 0.4805], ["C", 0.5, 0.3333, 0.4805], ["C", 0.6667, 0.6667, 0.4805], ["C", 0.8333, 0.0, 0.4805], ["C", 0.6667, 0.1667, 0.4805], ["C", 0.8333, 0.5, 0.4805], ["C", 0.0, 0.8333, 0.4805], ["C", 0.0, 0.3333, 0.4805], ["Si", 0.1667, 0.6667, 0.4388], ["Si", 0.3333, 0.0, 0.4388], ["Si", 0.1667, 0.1667, 0.4388], ["Si", 0.3333, 0.5, 0.4388], ["Si", 0.5, 0.8333, 0.4388], ["Si", 0.5, 0.3333, 0.4388], ["Si", 0.6667, 0.6667, 0.4388], ["Si", 0.8333, 0.0, 0.4388], ["Si", 0.6667, 0.1667, 0.4388], ["Si", 0.8333, 0.5, 0.4388], ["Si", 0.0, 0.8333, 0.4388], ["Si", 0.0, 0.3333, 0.4388], ["C", 1.0, 0.5, 0.425], ["C", 0.1667, 0.8333, 0.425], ["C", 0.0, 0.0, 0.425], ["C", 0.1667, 0.3333, 0.425], ["C", 0.3333, 0.6667, 0.425], ["C", 0.3333, 0.1667, 0.425], ["C", 0.5, 0.5, 0.425], ["C", 0.6667, 0.8333, 0.425], ["C", 0.5, 1.0, 0.425], ["C", 0.6667, 0.3333, 0.425], ["C", 0.8333, 0.6667, 0.425], ["C", 0.8333, 0.1667, 0.425], ["Si", 1.0, 0.5, 0.3832], ["Si", 0.1667, 0.8333, 0.3832], ["Si", 0.0, 0.0, 0.3832], ["Si", 0.1667, 0.3333, 0.3832], ["Si", 0.3333, 0.6667, 0.3832], ["Si", 0.3333, 0.1667, 0.3832], ["Si", 0.5, 0.5, 0.3832], ["Si", 0.6667, 0.8333, 0.3832], ["Si", 0.5, 1.0, 0.3832], ["Si", 0.6667, 0.3333, 0.3832], ["Si", 0.8333, 0.6667, 0.3832], ["Si", 0.8333, 0.1667, 0.3832], ["C", 0.1667, 0.6667, 0.3692], ["C", 0.3333, 0.0, 0.3692], ["C", 0.1667, 0.1667, 0.3692], ["C", 0.3333, 0.5, 0.3692], ["C", 0.5, 0.8333, 0.3692], ["C", 0.5, 0.3333, 0.3692], ["C", 0.6667, 0.6667, 0.3692], ["C", 0.8333, 0.0, 0.3692], ["C", 0.6667, 0.1667, 0.3692], ["C", 0.8333, 0.5, 0.3692], ["C", 0.0, 0.8333, 0.3692], ["C", 0.0, 0.3333, 0.3692], ["H", 0.1667, 0.6667, 0.3456], ["H", 0.3333, 0.0, 0.3456], ["H", 0.1667, 0.1667, 0.3456], ["H", 0.3333, 0.5, 0.3456], ["H", 0.5, 0.8333, 0.3456], ["H", 0.5, 0.3333, 0.3456], ["H", 0.6667, 0.6667, 0.3456], ["H", 0.8333, 0.0, 0.3456], ["H", 0.6667, 0.1667, 0.3456], ["H", 0.8333, 0.5, 0.3456], ["H", 0.0, 0.8333, 0.3456], ["H", 0.0, 0.3333, 0.3456], ["Si", 0.9969, 0.4984, 0.0018], ["Si", 0.1708, 0.831, 0.9995], ["Si", 0.0009, 0.001, 0.0007], ["Si", 0.1654, 0.3415, 0.9987], ["Si", 0.34, 0.6732, 0.0016], ["Si", 0.333, 0.1673, 0.9968], ["Si", 0.4956, 0.4989, 0.9956], ["Si", 0.6726, 0.8462, 0.9976], ["Si", 0.501, 0.0049, 0.0003], ["Si", 0.6633, 0.3321, 0.9983], ["Si", 0.8336, 0.6688, 0.0066], ["Si", 0.833, 0.1675, 0.0016], ["C", 0.167, 0.6654, 0.0142], ["C", 0.3306, 0.0008, 0.0135], ["C", 0.1681, 0.173, 0.012], ["C", 0.3346, 0.5029, 0.0129], ["C", 0.5054, 0.8385, 0.0142], ["C", 0.4984, 0.3353, 0.0121], ["C", 0.6654, 0.6705, 0.0105], ["C", 0.8356, 0.0019, 0.0148], ["C", 0.6682, 0.1703, 0.0146], ["C", 0.831, 0.5006, 0.0139], ["C", 0.0037, 0.8328, 0.014], ["C", 0.9996, 0.3346, 0.0146], ["Si", 0.1672, 0.6666, 0.0558], ["Si", 0.3328, 0.0003, 0.0551], ["Si", 0.1675, 0.1689, 0.0546], ["Si", 0.3333, 0.4993, 0.055], ["Si", 0.502, 0.835, 0.0555], ["Si", 0.4987, 0.3329, 0.0543], ["Si", 0.6655, 0.6671, 0.0551], ["Si", 0.833, 0.0003, 0.0558], ["Si", 0.6662, 0.167, 0.0555], ["Si", 0.8325, 0.4993, 0.0563], ["Si", 0.0015, 0.8333, 0.0563], ["Si", 0.0004, 0.3331, 0.0559], ["C", 0.1667, 0.5, 0.0695], ["C", 0.3333, 0.8333, 0.0695], ["C", 0.1667, 1.0, 0.0695], ["C", 0.3333, 0.3333, 0.0695], ["C", 0.5, 0.6667, 0.0695], ["C", 0.5, 0.1667, 0.0695], ["C", 0.6667, 0.5, 0.0695], ["C", 0.8333, 0.8333, 0.0695], ["C", 0.6667, 1.0, 0.0695], ["C", 0.8333, 0.3333, 0.0695], ["C", 0.0, 0.6667, 0.0695], ["C", 0.0, 0.1667, 0.0695], ["Si", 0.1667, 0.5, 0.1113], ["Si", 0.3333, 0.8333, 0.1113], ["Si", 0.1667, 1.0, 0.1113], ["Si", 0.3333, 0.3333, 0.1113], ["Si", 0.5, 0.6667, 0.1113], ["Si", 0.5, 0.1667, 0.1113], ["Si", 0.6667, 0.5, 0.1113], ["Si", 0.8333, 0.8333, 0.1113], ["Si", 0.6667, 1.0, 0.1113], ["Si", 0.8333, 0.3333, 0.1113], ["Si", 0.0, 0.6667, 0.1113], ["Si", 0.0, 0.1667, 0.1113], ["C", 0.1667, 0.6667, 0.1253], ["C", 0.3333, 0.0, 0.1253], ["C", 0.1667, 0.1667, 0.1253], ["C", 0.3333, 0.5, 0.1253], ["C", 0.5, 0.8333, 0.1253], ["C", 0.5, 0.3333, 0.1253], ["C", 0.6667, 0.6667, 0.1253], ["C", 0.8333, 0.0, 0.1253], ["C", 0.6667, 0.1667, 0.1253], ["C", 0.8333, 0.5, 0.1253], ["C", 0.0, 0.8333, 0.1253], ["C", 0.0, 0.3333, 0.1253], ["Si", 0.1667, 0.6667, 0.167], ["Si", 0.3333, 0.0, 0.167], ["Si", 0.1667, 0.1667, 0.167], ["Si", 0.3333, 0.5, 0.167], ["Si", 0.5, 0.8333, 0.167], ["Si", 0.5, 0.3333, 0.167], ["Si", 0.6667, 0.6667, 0.167], ["Si", 0.8333, 0.0, 0.167], ["Si", 0.6667, 0.1667, 0.167], ["Si", 0.8333, 0.5, 0.167], ["Si", 0.0, 0.8333, 0.167], ["Si", 0.0, 0.3333, 0.167], ["C", 1.0, 0.5, 0.1808], ["C", 0.1667, 0.8333, 0.1808], ["C", 0.0, 0.0, 0.1808], ["C", 0.1667, 0.3333, 0.1808], ["C", 0.3333, 0.6667, 0.1808], ["C", 0.3333, 0.1667, 0.1808], ["C", 0.5, 0.5, 0.1808], ["C", 0.6667, 0.8333, 0.1808], ["C", 0.5, 1.0, 0.1808], ["C", 0.6667, 0.3333, 0.1808], ["C", 0.8333, 0.6667, 0.1808], ["C", 0.8333, 0.1667, 0.1808], ["Si", 1.0, 0.5, 0.2226], ["Si", 0.1667, 0.8333, 0.2226], ["Si", 0.0, 0.0, 0.2226], ["Si", 0.1667, 0.3333, 0.2226], ["Si", 0.3333, 0.6667, 0.2226], ["Si", 0.3333, 0.1667, 0.2226], ["Si", 0.5, 0.5, 0.2226], ["Si", 0.6667, 0.8333, 0.2226], ["Si", 0.5, 1.0, 0.2226], ["Si", 0.6667, 0.3333, 0.2226], ["Si", 0.8333, 0.6667, 0.2226], ["Si", 0.8333, 0.1667, 0.2226], ["C", 0.1667, 0.6667, 0.2366], ["C", 0.3333, 0.0, 0.2366], ["C", 0.1667, 0.1667, 0.2366], ["C", 0.3333, 0.5, 0.2366], ["C", 0.5, 0.8333, 0.2366], ["C", 0.5, 0.3333, 0.2366], ["C", 0.6667, 0.6667, 0.2366], ["C", 0.8333, 0.0, 0.2366], ["C", 0.6667, 0.1667, 0.2366], ["C", 0.8333, 0.5, 0.2366], ["C", 0.0, 0.8333, 0.2366], ["C", 0.0, 0.3333, 0.2366], ["H", 0.1667, 0.6667, 0.2602], ["H", 0.3333, 0.0, 0.2602], ["H", 0.1667, 0.1667, 0.2602], ["H", 0.3333, 0.5, 0.2602], ["H", 0.5, 0.8333, 0.2602], ["H", 0.5, 0.3333, 0.2602], ["H", 0.6667, 0.6667, 0.2602], ["H", 0.8333, 0.0, 0.2602], ["H", 0.6667, 0.1667, 0.2602], ["H", 0.8333, 0.5, 0.2602], ["H", 0.0, 0.8333, 0.2602], ["H", 0.0, 0.3333, 0.2602], ["O", 0.3003, 0.5773, 0.6989], ["Y", 0.5745, 0.8026, 0.8567], ["O", 0.3831, 0.6106, 0.8793], ["O", 0.7838, 0.6545, 0.7479], ["O", 0.008, 0.856, 0.9028], ["Y", 0.906, 0.9967, 0.8238], ["O", 0.1612, 0.8158, 0.6449], ["O", 0.1757, 0.8092, 0.9624], ["O", 0.4677, 0.4677, 0.6443], ["Y", 0.7606, 0.4306, 0.7458], ["O", 0.1917, 0.7829, 0.8733], ["O", 0.8422, 0.2765, 0.7401], ["Y", 0.1333, 0.5861, 0.6765], ["O", 0.588, 0.9244, 0.6898], ["Si", 0.3425, 0.9191, 0.8875], ["O", 0.9832, 0.331, 0.9149], ["O", 0.9504, 0.1134, 0.7811], ["Si", 0.1276, 0.8262, 0.8433], ["Si", 0.9875, 0.1963, 0.8981], ["O", 0.7935, 0.8592, 0.8713], ["O", 0.855, 0.4727, 0.6892], ["O", 0.3913, 0.4998, 0.7703], ["Y", 0.6713, 0.4874, 0.6771], ["O", 0.9844, 0.3399, 0.6876], ["Si", 0.3114, 0.3153, 0.6545], ["O", 0.9491, 0.4689, 0.8416], ["O", 0.8424, 0.8423, 0.7041], ["Y", 0.3703, 0.4788, 0.9175], ["O", 0.6773, 0.8331, 0.7498], ["O", 0.4063, 0.7388, 0.8217], ["O", 0.6729, 0.0584, 0.918], ["O", 0.1664, 0.7484, 0.8179], ["Y", 0.1935, 0.3016, 0.7907], ["O", 0.8219, 0.2764, 0.8027], ["Y", 0.7494, 0.2282, 0.8503], ["O", 0.4806, 0.5036, 0.9602], ["O", 0.1561, 0.371, 0.9613], ["Y", 0.0189, 0.9917, 0.7489], ["O", 0.6723, 0.0, 0.8202], ["O", 0.692, 0.8798, 0.9614], ["O", 0.317, 0.657, 0.6418], ["Y", 0.739, 0.0902, 0.7721], ["O", 0.8403, 0.1872, 0.642], ["Si", 0.8753, 0.7739, 0.8811], ["O", 0.6363, 0.4182, 0.7868], ["Y", 0.349, 0.4204, 0.7269], ["O", 0.1257, 0.3626, 0.7397], ["Y", 0.421, 0.9617, 0.8148], ["Y", 0.2932, 0.2031, 0.8589], ["Si", 0.0616, 0.4329, 0.9428], ["O", 0.6781, 0.733, 0.8175], ["O", 0.5334, 0.1995, 0.8285], ["O", 0.9734, 0.8797, 0.7917], ["Y", 0.1883, 0.9935, 0.6747], ["O", 0.979, 0.4805, 0.9659], ["O", 0.9547, 0.7687, 0.8485], ["Si", 0.8384, 0.3301, 0.6657], ["O", 0.3276, 0.1583, 0.9608], ["O", 0.9138, 0.059, 0.9214], ["Y", 0.8356, 0.0082, 0.6747], ["O", 0.1706, 0.5866, 0.9262], ["O", 0.5541, 0.3429, 0.7211], ["O", 0.01, 0.0088, 0.6444], ["O", 0.9982, 0.9753, 0.9664], ["O", 0.1648, 0.9542, 0.7197], ["Si", 0.2641, 0.7442, 0.9436], ["Si", 0.7215, 0.7381, 0.7279], ["O", 0.3499, 0.6936, 0.9656], ["O", 0.8398, 0.1636, 0.9656], ["O", 0.4759, 0.9552, 0.8657], ["O", 0.3279, 0.1815, 0.6397], ["O", 0.4816, 0.3961, 0.89], ["O", 0.1188, 0.1735, 0.8328], ["O", 0.2401, 0.9951, 0.8391], ["Si", 0.553, 0.3539, 0.8172], ["O", 0.497, 0.0347, 0.7693], ["Si", 0.5518, 0.0455, 0.6769], ["O", 0.6785, 0.3194, 0.8889], ["Si", 0.6482, 0.4482, 0.8794], ["O", 0.162, 0.2377, 0.8992], ["O", 0.6727, 0.834, 0.642], ["Y", 0.4924, 0.7058, 0.674], ["O", 0.9767, 0.4659, 0.6412], ["Y", 0.8302, 0.6594, 0.8017], ["O", 0.4993, 0.0103, 0.9655], ["O", 0.3625, 0.8525, 0.9183], ["Si", 0.9767, 0.278, 0.7222], ["Si", 0.7684, 0.0308, 0.9412], ["O", 0.5119, 0.0086, 0.6419], ["O", 0.8003, 0.6429, 0.643], ["Y", 0.2061, 0.5916, 0.8464], ["Y", 0.3926, 0.1167, 0.737], ["O", 0.9075, 0.1694, 0.8673], ["O", 0.9352, 0.1105, 0.717], ["O", 0.5852, 0.6162, 0.7068], ["O", 0.4117, 0.0415, 0.691], ["O", 0.1214, 0.455, 0.8055], ["O", 0.2871, 0.2654, 0.6877], ["O", 0.6663, 0.3336, 0.9632], ["O", 0.9341, 0.5376, 0.7823], ["O", 0.7608, 0.6092, 0.8919], ["Y", 0.5204, 0.7052, 0.7858], ["Y", 0.5516, 0.1692, 0.931], ["O", 0.6656, 0.4684, 0.843], ["O", 0.6929, 0.3382, 0.6425], ["O", 0.7011, 0.1933, 0.6845], ["O", 0.3332, 0.0609, 0.8983], ["Y", 0.134, 0.0373, 0.9299], ["Si", 0.9606, 0.4392, 0.806], ["O", 0.1822, 0.3318, 0.64], ["O", 0.2485, 0.1883, 0.7555], ["O", 0.399, 0.3463, 0.8209]]}, "definitions": "The barrier for holes is the channel's valence edge less the insulator's, and that for electrons is the insulator's conduction edge less the channel's. By our own rule, the glass's valence edge passes over one filled level for every 20 anions, which in oxides usually puts it 0.2 to 0.7 eV under the highest, and with nitrogen can put it further. Its conduction edge passes over up to as many empty levels that are spread over fewer than ten atoms.", "run_times": ["r²SCAN and HSE06 on the channel's crystal (8 atoms): 8 s on 16 vCPUs (Intel Xeon).", "melt, quench and vibrations of the glass with PET-MAD, 6 runs (108 atoms): 786 to 2,354 s each on 4 vCPUs (AMD EPYC, Intel Xeon).", "r²SCAN relaxation of the glass in the DFT code, 6 runs (108 atoms): 112 to 362 s each on 16 vCPUs (AMD EPYC, Intel Xeon).", "levels of the glass in the DFT code, once with HSE06 and twice with dielectric-dependent PBE0, 6 runs (108 atoms): 221 to 355 s each on 16 vCPUs (AMD EPYC, Intel Xeon).", "melt and quench of the insulator on the channel with PET-MAD, 10 runs (280 atoms): 1,145 to 2,139 s each on 16 vCPUs (AMD EPYC, Intel Xeon).", "r²SCAN relaxation of the stack in the DFT code, 10 runs (376 atoms): 181 to 586 s each on 16 vCPUs (AMD EPYC, Intel Xeon)."]}